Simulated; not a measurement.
{"formula": "La12Ga5Al", "space_group": "Immm", "property": "plasma frequency and Fermi velocity", "method": {"name": "r²SCAN", "program": "The DFT code and BoltzTraP2 26.3.1", "known_error": "In our tests on 28 metals, its plasma frequencies missed the measured ones by 13% in the median and were mostly too high, most of all in the magnets Fe and FeSn, at 1.7 and 2.6 times the measured."}, "notes": ["BoltzTraP2 interpolated the bands from 439 irreducible k-points. The sums over the Fermi surface are at 300 K, without spin–orbit coupling. The plasma frequency is Drude's, unscreened. All electrons are taken to have one mean free path λ, which isn't calculated. Correlations that make electrons heavier are left out.", "These are the figures of the magnetic order that is given, and can change much with that order."], "caution": "The crystal's structure or ground state is in some doubt; see the notes after the results.", "structure": {"cell": {"a": 10.117, "b": 10.398, "c": 10.894}, "sites": [["La", "8l", 0, 0.1943, 0.2456], ["La", "8m", 0.2951, 0, 0.3296], ["La", "8n", 0.2697, 0.1721, 0], ["Ga", "2a", 0, 0, 0], ["Ga", "4g", 0, 0.3527, 0], ["Ga", "4j", 0.5, 0, 0.1184], ["Al", "2c", 0.5, 0.5, 0]], "relaxed_in": "r²SCAN", "starting_structure": "a calculated one from the Alexandria database"}, "values": {"plasma_frequency_eV": 1.4, "rms_fermi_velocity_1e5_m_per_s": 1.68, "resistivity_times_mean_free_path_1e-16_ohm_m2": 46.9, "lowest_plasma_frequency_eV": 1.31, "highest_plasma_frequency_eV": 1.51, "resistivity_times_mean_free_path_along_best_axis_1e-16_ohm_m2": 41.3, "resistivity_times_mean_free_path_along_worst_axis_1e-16_ohm_m2": 51.3, "spin_polarisation_of_current_percent": 13}, "ground_state": {"method": "r²SCAN", "program": "dft", "energy_above_hull_meV_per_atom": 51, "magnetic_order": "ferromagnetic", "kind_of_order_is_decided_in_this_method": false}, "notes_on_the_results": {"notes": ["The plasma frequency is 1.51 eV along a, 1.37 along b and 1.31 along c, with a root mean square of 1.40.", "The resistivity times λ is 41.3 × 10⁻¹⁶ Ω m² along a, 49.4 along b and 51.3 along c, with a harmonic mean of 46.9.", "The mean plasma frequency is 1.05 eV for the majority spin and 0.92 eV for the minority spin, which add in squares. In these sums the two spins have 0.39 and 0.46 states per eV and atom, with root-mean-square velocities of 1.85 and 1.51 × 10⁵ m/s. With one relaxation time, the current's spin polarisation is 13%, in favour of the majority spin.", "The remaining notes are on the crystal's structure and ground state.", "The magnetic order is undecided, since the lowest states are too close to rank with confidence. DFT often gives a metal weak moments that the real one lacks, so this one's may not be real."]}, "run_times": {"this_property": ["r²SCAN single point with band energies, 7 runs (18 atoms, 192 k-points, spin-polarised): from 57 s (bands at 27 k-points) to 6.8 min (bands at 320 k-points) on 16 vCPUs, summing to 25 min.", "BoltzTraP2, band interpolation and Boltzmann transport, 4 runs (18 atoms): from 5 s (25 bands, 27 irreducible k-points) to 9 s (27 bands, 439 irreducible k-points) on 4 vCPUs (AMD EPYC), summing to 25 s.", "Together these used 6.8 vCPU-hours."]}}